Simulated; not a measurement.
{"title": "Selective deposition: H₂ [hydrogen] on what Mo(CO)₆ [hexacarbonylmolybdenum] leaves on AlN(0001), with NH₂ on three in four of the top Al atoms and NH₃ on the rest", "notation": "A star marks what is bound to the surface. CO is carbonyl. Where an atom is called the face's, it may be the fragment's.", "series": [{"series": "Selective deposition: H₂ [hydrogen] on what Mo(CO)₆ [hexacarbonylmolybdenum] leaves on each surface", "what_changes": "the surface"}, {"series": "Selective deposition: H₂ [hydrogen] on what each precursor leaves on AlN(0001), with NH₂ on three in four of the top Al atoms and NH₃ on the rest", "what_changes": "the precursor"}, {"series": "Selective deposition: each co-reactant on what Mo(CO)₆ [hexacarbonylmolybdenum] leaves on AlN(0001), with NH₂ on three in four of the top Al atoms and NH₃ on the rest", "what_changes": "the co-reactant"}], "method": {"slab": "The slab was cut from the bulk crystal, with 4 bilayers, and H on three in four of the back's N atoms, which fills its bands. The lowest 2 bilayers and those H are held. The best arrangements from annealing with the learned potential PET-MAD-S were at most 0.01 eV lower in DFT. It carries the product of the fastest first reaction that was found, Mo(CO)₆ → Mo(CO)₅* + CO. For this record DFT relaxed all but the 57 held atoms of the slab's 155 (Al₄₈MoC₅H₃₆N₆₀O₅), in a periodic cell of 10.75 by 10.75 Å at 120° (1.00 nm²) that is 32.5 Å high.", "dft": "Plane-wave PAW DFT, with a cutoff of 540 eV (around which the plane waves fade out), the Γ point alone, Gaussian smearing of 0.01 eV and a dipole correction. Each gas is one molecule in a box, at the same cutoff. Structures were converged on r²SCAN+rVV10's own forces, to 0.03 eV/Å unless a doubt says otherwise, by our optimiser, in which a learned potential only chooses the next point. Each energy is then a single point with a search for lower electronic states, magnetic ones included. The values in HSE06-D3(BJ), optB88-vdW, rev-vdW-DF2 and ωB97M-V are such single points on r²SCAN+rVV10's structures, and not those methods' own minima or saddles. The values on a finer k-mesh are single points on the same structures.", "search_for_poses": "The bound state is the lowest unreacted one that the searches for reactions met, so only places near the reacting sites were tried.", "search_for_reactions": "The sorts of reaction were chosen by rule, from the molecule's groups and the face's sites. Each was searched with the potential PET-MAD (PET-MAD-S 1.6, learned from r²SCAN without spin), with D3(BJ) added, from many docked starts at a few sites of each kind, by climbing from half-made bonds and by driving them. A second search with a learned potential proposed further paths. DFT followed the likeliest paths of the likeliest sorts, going by their tops and by how firmly their products are held. A product is its own path's, and a lower one may lie at another site. A saddle has a negative curvature in DFT, and was followed down on both sides. No barrier was searched for between the gas, the bound state and a path's own start. A lower path, or another reaction altogether, may exist.", "warnings": "The optimiser's points go through the program's interface for dynamics, which can warn of a trajectory's energy whenever the search jumps to an unrelated structure. A real change of electronic state at a given structure shows against its single point, and is then listed as a doubt.", "states": "All of these are r²SCAN+rVV10's, unless a key names another method. An atom's number is its place in the cell, and a bonded neighbour is any atom within about 1.3 times the sum of the covalent radii, which at a saddle can be a mere contact. Energies count from the surface before the step, with any arriving gas far away. An imaginary wavenumber is from DFT's curvature along a direction that the optimiser's model gave, so its size is a lower limit. A slab's gap and edges are those of the whole thin slab at its k-points, surface states and underside included, so they aren't the material's own. Where a molecule has no bound empty level, its LUMO is a state of its box. The dipole is the whole cell's, and is positive where its positive end is on top. Lists of vibrations hold the other atoms still, and so can give a smaller imaginary one. Positions are those of the molecule and the atoms that hold it, with the vacuum along +z."}, "known_errors": ["This method's transition states missed our check against measurements: r²SCAN+rVV10 put 18 of 19, mostly of small molecules on silicon and metals, lower against the gas than experiments do, and was off by 0.38 eV on average (76% of their mean size, or 3.7 decades in a rate at 250 °C), and rev-vdW-DF2 by 0.30 eV (59%). A second check judged r²SCAN+rVV10's mean errors by pass marks that we fixed beforehand. Its measurements are mostly of small molecules, and its desorptions mostly of weakly bound ones, near 200 K. The 55 free-energy barriers to desorption from metals were 22% off, mostly too high, which passes, but is no better than guessing one value for all (rev-vdW-DF2 was 30% off, mostly too low, and misses). Without Au and Ag r²SCAN+rVV10's error is 32%, which would miss. The 31 on bare oxides and graphite were 18% off, which passes (rev-vdW-DF2 was 29% off, and misses). The 20 prefactors of desorption were 1.5 decades off, mostly too high, which only just passes, but is no better than guessing one value for all. The 16 free-energy barriers to a first reaction on metals were 26% off, mostly too low, which misses (rev-vdW-DF2 was 26% off, mostly too low, and misses). The 14 free-energy barriers to a layer's decomposition on metals were 51% off, mostly too high, which misses, and is no better than guessing one value for all (rev-vdW-DF2 was 50% off, and misses). The worst was four times too high, in a perfect layer that left its fragments no free site, and 3 more layers gave no value. The 10 chances that a precursor reacts at a collision were 4.2 decades off, too high in 8, which misses, and is no better than guessing one value for all (rev-vdW-DF2 was 4.0 decades off, too high in 8, and misses). About half of those references are our estimates from the dose that saturates a face, whereas the calculation is for its best site. The 12 chances that H₂ or CH₄ reacts at a collision with a metal were 1.6 decades off, too high in 12, which passes (rev-vdW-DF2 was 1.0 decades off, too high in 10, and passes). The 43 full layers' densities were 27% off, which misses. On metals the outcome was right for 42 of 43 molecules that react on heating, and 18 of 27 that leave whole, which misses. Another 5 of its slowest cases hadn't ended. No rate was checked for a precursor of Mo, Ru or Hf, on a native oxide, or for any precursor on a layer.", "In r²SCAN+rVV10, 39 bound states moved by 0.02 eV on average (1% of the binding), and by 0.2 eV at most. The tops of 34 fastest reactions moved by 0.11 eV (11% of the barrier): four were lower by 0.1 to 0.5 eV, and three were higher, the worst by 0.8 and 1.2 eV. Once a slower reaction's top fell by 0.5 eV, which made it the fastest. Both searches share their potentials and their rules for sites, so they can miss the same path.", "Outside the rates, energies are electronic ones, extrapolated to no smearing, with no zero-point, thermal or entropy terms and no spin–orbit coupling. They hold for this slab and coverage, and the slab's size wasn't varied for this case.", "The face is one ideal slab, without steps, defects or impurities other than any that its description names, and it carries one such molecule in each cell.", "These are calculated steps on ideal slabs, and no forecast of whether or where a film grows, even where the methods agree. A rule that we built on such steps called 22 of 50 published cases of selective deposition rightly (44%), where always saying “no selectivity” gets 25."], "doubts": ["Some of these results are doubtful; see the notes after them."], "binding": {"value": {"quantity": "adsorption energy, which is negative where it binds. With its sign turned it's the barrier to desorption, if none lies in the way of adsorption", "eV": {"r²SCAN+rVV10": -0.07, "HSE06-D3(BJ)": -0.09, "optB88-vdW": -0.12, "rev-vdW-DF2": -0.08, "ωB97M-V": -0.09, "r²SCAN+rVV10 on a finer k-mesh": -0.07}, "agreement": "The slab's 5 methods with dispersion agree on the sign, and span 0.05 eV, about a value near zero."}, "held_by": "no bond or hydrogen bond, going by distances", "shortest_distances_Å": {"its H to the face's H": 2.68}, "states": {"the surface alone": {"bonded_neighbours_Å": {"H130": "N129 1.03", "H134": "N133 1.01"}, "bader_charges_e": {"H130": 0.46, "H134": 0.38}, "gap_eV": {"r²SCAN+rVV10": 2.51, "HSE06-D3(BJ)": 2.8}, "band_edges_from_the_vacuum_eV": {"r²SCAN+rVV10": {"highest_filled": -6.35, "lowest_empty": -3.84}, "HSE06-D3(BJ)": {"highest_filled": -6.71, "lowest_empty": -3.91}}, "dipole_e_Å": -1.68}, "the free molecule": {"bonded_neighbours_Å": {"H156": "H157 0.74", "H157": "H156 0.74"}, "bader_charges_e": {"H156": 0.0, "H157": 0.0}, "homo_lumo_gap_eV": {"r²SCAN+rVV10": 10.91, "HSE06-D3(BJ)": 11.49}}, "the bound molecule": {"bonded_neighbours_Å": {"H130": "N129 1.03", "H134": "N133 1.01", "H156": "H157 0.74", "H157": "H156 0.74"}, "bader_charges_e": {"H130": 0.46, "H134": 0.38, "H156": 0.01, "H157": -0.01, "sum over the atoms from the gas": 0.0}, "gap_eV": {"r²SCAN+rVV10": 2.52, "HSE06-D3(BJ)": 2.81}, "dipole_e_Å": -1.67}}, "vibrations": {"method": "r²SCAN+rVV10, harmonic, with imaginary wavenumbers written as negative", "moving_atoms": "H2", "zero_point_energy_less_the_reactants_eV": 0.03, "wavenumbers_per_cm": [4396, 191, 159, 116, 86, -45]}, "positions_Å": "N129 -0.88 -1.62 16.91; H130 -1.77 -2.05 17.21; N133 -3.74 0.04 16.94; H134 -3.46 -0.77 17.48; H156 -2.55 -1.33 19.93; H157 -2.07 -1.90 19.88"}, "reactions": [{"sort": "displacement of the whole fragment from the face", "equation": "Mo(CO)₅* + H₂ → Mo(CO)₅(H₂), which leaves the face", "reacting_bonds": {"where_the_path's_search_began": "at the grafted Mo", "bonds_to_form": ["Mo145–H157"], "bonds_to_break": ["Mo145–N113"], "pairs_that_the_search_drew_together": ["Mo145–H156"], "bonds_free_to_break_or_stay": ["H156–H157"]}, "outcome": "One saddle was found on the path.", "values": [{"quantity": "barrier, from the bound molecule to the highest saddle", "eV": {"r²SCAN+rVV10": 0.93, "HSE06-D3(BJ)": 0.96, "optB88-vdW": 0.92, "rev-vdW-DF2": 0.89, "ωB97M-V": 0.91, "r²SCAN+rVV10 on a finer k-mesh": 0.93}, "agreement": "The slab's 5 methods with dispersion span 0.07 eV, or 8% of r²SCAN+rVV10's value."}, {"quantity": "energy of the highest saddle, from the reactants apart", "eV": {"r²SCAN+rVV10": 0.86, "HSE06-D3(BJ)": 0.87, "optB88-vdW": 0.81, "rev-vdW-DF2": 0.81, "ωB97M-V": 0.82, "r²SCAN+rVV10 on a finer k-mesh": 0.86}, "agreement": "The slab's 5 methods with dispersion agree on the sign, and span 0.06 eV, or 7% of r²SCAN+rVV10's value."}, {"quantity": "reaction energy with all the products on the surface, from the reactants apart", "eV": {"r²SCAN+rVV10": 0.32, "HSE06-D3(BJ)": 0.33, "optB88-vdW": 0.33, "rev-vdW-DF2": 0.27, "ωB97M-V": 0.2, "r²SCAN+rVV10 on a finer k-mesh": 0.32}, "agreement": "The slab's 5 methods with dispersion agree on the sign, and span 0.13 eV, or 41% of r²SCAN+rVV10's value."}, {"quantity": "reaction energy with the by-product in the gas, from the reactants apart", "eV": {"r²SCAN+rVV10": 0.78, "HSE06-D3(BJ)": 0.85, "optB88-vdW": 0.88, "rev-vdW-DF2": 0.64, "ωB97M-V": 0.7, "r²SCAN+rVV10 on a finer k-mesh": 0.78}, "agreement": "The slab's 5 methods with dispersion agree on the sign, and span 0.24 eV, or 31% of r²SCAN+rVV10's value."}, {"quantity": "desorption energy of the by-product, which includes the surface's relaxation afterwards, with no barrier searched for", "eV": {"r²SCAN+rVV10": 0.46, "HSE06-D3(BJ)": 0.51, "optB88-vdW": 0.55, "rev-vdW-DF2": 0.38, "ωB97M-V": 0.5, "r²SCAN+rVV10 on a finer k-mesh": 0.46}, "agreement": "The slab's 5 methods with dispersion agree on the sign, and span 0.17 eV, or 37% of r²SCAN+rVV10's value."}], "notes": ["HSE06-D3(BJ)'s values are less sure, since the program warned of the path's end and the leaving gas (dispersion reference change)."], "states": [{"state": "the path's start", "is": "a minimum", "energy_eV": -0.07, "lengths_Å": {"Mo145–H157": 4.61, "Mo145–N113": 2.52, "Mo145–H156": 4.84, "H156–H157": 0.74}, "bonded_neighbours_Å": {"N113": "H114 1.02, H115 1.03, Al87 1.94, Mo145 2.52", "Mo145": "C152 1.96, C146 2.03, C150 2.04, C148 2.05, C154 2.06, N113 2.52", "H156": "H157 0.74", "H157": "H156 0.74"}, "bader_charges_e": {"N113": -1.56, "Mo145": 1.42, "H156": 0.01, "H157": -0.01, "sum over the atoms from the gas": 0.0}, "gap_eV": {"r²SCAN+rVV10": 2.52, "HSE06-D3(BJ)": 2.81}, "dipole_e_Å": -1.67}, {"state": "the saddle", "is": "a saddle", "energy_eV": 0.86, "lengths_Å": {"Mo145–H157": 2.99, "Mo145–N113": 3.64, "Mo145–H156": 2.66, "H156–H157": 0.75}, "angles_deg": {"N113–Mo145–H157": 51, "H156–H157–Mo145": 58}, "imaginary_wavenumber_per_cm": 86, "bonded_neighbours_Å": {"N113": "H114 1.02, H115 1.02, Al87 1.89", "Mo145": "C152 1.93, C146 2.03, C150 2.04, C148 2.05, C154 2.06", "H156": "H157 0.75", "H157": "H156 0.75"}, "bader_charges_e": {"N113": -1.53, "Mo145": 1.38, "H156": -0.04, "H157": 0.03}, "gap_eV": {"r²SCAN+rVV10": 2.28, "HSE06-D3(BJ)": 3.24}, "dipole_e_Å": -1.38}, {"state": "the path's end", "is": "a minimum", "energy_eV": 0.32, "lengths_Å": {"Mo145–H157": 1.95, "Mo145–N113": 4.56, "Mo145–H156": 1.95, "H156–H157": 0.81}, "bonded_neighbours_Å": {"N113": "H114 1.01, H115 1.02, Al87 1.87", "Mo145": "H156 1.95, H157 1.95, C152 1.99, C146 2.04, C150 2.05, C154 2.05, C148 2.05", "H156": "H157 0.81, Mo145 1.95", "H157": "H156 0.81, Mo145 1.95"}, "bader_charges_e": {"N113": -1.53, "Mo145": 1.37, "H156": -0.03, "H157": -0.01}, "gap_eV": {"r²SCAN+rVV10": 2.84, "HSE06-D3(BJ)": 3.44}, "dipole_e_Å": -1.23}, {"state": "the surface after the step", "is": "a minimum", "bonded_neighbours_Å": {"N113": "H114 1.01, H115 1.02, Al87 1.87"}, "bader_charges_e": {"N113": -1.53}, "gap_eV": {"r²SCAN+rVV10": 2.89, "HSE06-D3(BJ)": 3.47}, "band_edges_from_the_vacuum_eV": {"r²SCAN+rVV10": {"highest_filled": -5.23, "lowest_empty": -2.34}, "HSE06-D3(BJ)": {"highest_filled": -5.87, "lowest_empty": -2.4}}, "dipole_e_Å": -0.85}, {"state": "the leaving gas", "is": "a molecule of MoC₅H₂O₅", "lengths_Å": {"Mo145–H157": 1.95, "Mo145–H156": 1.95, "H156–H157": 0.8}, "bonded_neighbours_Å": {"Mo145": "H157 1.95, H156 1.95, C152 1.99, C148 2.05, C150 2.05, C154 2.05, C146 2.05", "H156": "H157 0.80, Mo145 1.95", "H157": "H156 0.80, Mo145 1.95"}, "bader_charges_e": {"Mo145": 1.36, "H156": -0.02, "H157": -0.02}, "homo_lumo_gap_eV": {"r²SCAN+rVV10": 3.44, "HSE06-D3(BJ)": 4.19}}], "vibrations_at_its_top": {"method": "r²SCAN+rVV10, harmonic, with imaginary wavenumbers written as negative", "moving_atoms": "C5H4MoNO5", "zero_point_energy_less_the_reactants_eV": 0.06, "wavenumbers_per_cm": [4225, 3511, 3365, 2131, 2049, 2008, 2003, 1986, 1616, 852, 784, 642, 610, 606, 578, 562, 555, 541, 508, 501, 488, 474, 449, 423, 413, 387, 385, 374, 371, 346, 343, 312, 283, 203, 117, 103, 94, 82, 79, 74, 68, 53, 45, 32, 23, 20, 12, -124]}, "positions_Å": {"the saddle": "Al87 1.80 0.01 15.07; N113 1.87 0.05 16.96; H114 1.79 -0.90 17.31; H115 0.99 0.49 17.26; Mo145 2.60 0.27 20.52; C146 2.89 2.16 19.85; O147 3.14 3.26 19.65; C148 0.72 0.81 21.13; O149 -0.30 1.16 21.52; C150 4.52 -0.17 20.00; O151 5.64 -0.37 19.80; C152 3.29 0.94 22.19; O153 3.71 1.35 23.18; C154 2.46 -1.56 21.46; O155 2.44 -2.52 22.07; H156 0.67 -1.26 19.49; H157 0.99 -1.78 19.05", "the surface after the step": "Al87 1.80 0.00 15.06; N113 1.88 0.10 16.92; H114 1.85 -0.79 17.40; H115 1.03 0.57 17.24"}}, {"sort": "displacement of the fragment's CO", "equation": "Mo(CO)₅* + H₂ → Mo(CO)₄(H₂)* + CO", "reacting_bonds": {"where_the_path's_search_began": "at the grafted Mo", "bonds_to_form": ["Mo145–H157"], "bonds_to_break": ["Mo145–C146"], "pairs_that_the_search_drew_together": ["Mo145–H156"], "bonds_free_to_break_or_stay": ["H156–H157"]}, "outcome": "One saddle was found on the path.", "doubts": ["Some of these results are doubtful; see the notes after them."], "values": [{"quantity": "barrier, from the bound molecule to the highest saddle", "eV": {"r²SCAN+rVV10": 1.46, "HSE06-D3(BJ)": 1.33, "optB88-vdW": 1.41, "rev-vdW-DF2": 1.44, "ωB97M-V": 1.25, "r²SCAN+rVV10 on a finer k-mesh": 1.46}, "agreement": "The slab's 5 methods with dispersion span 0.21 eV, or 14% of r²SCAN+rVV10's value."}, {"quantity": "energy of the highest saddle, from the reactants apart", "eV": {"r²SCAN+rVV10": 1.38, "HSE06-D3(BJ)": 1.24, "optB88-vdW": 1.3, "rev-vdW-DF2": 1.35, "ωB97M-V": 1.16, "r²SCAN+rVV10 on a finer k-mesh": 1.38}, "agreement": "The slab's 5 methods with dispersion agree on the sign, and span 0.22 eV, or 16% of r²SCAN+rVV10's value."}, {"quantity": "reaction energy with all the products on the surface, from the reactants apart", "eV": {"r²SCAN+rVV10": 0.97, "HSE06-D3(BJ)": 0.84, "optB88-vdW": 0.95, "rev-vdW-DF2": 0.98, "ωB97M-V": 0.7, "r²SCAN+rVV10 on a finer k-mesh": 0.97}, "agreement": "The slab's 5 methods with dispersion agree on the sign, and span 0.28 eV, or 29% of r²SCAN+rVV10's value."}, {"quantity": "reaction energy with the by-product in the gas, from the reactants apart", "eV": {"r²SCAN+rVV10": 1.14, "HSE06-D3(BJ)": 1.03, "optB88-vdW": 1.19, "rev-vdW-DF2": 1.15, "ωB97M-V": 0.85, "r²SCAN+rVV10 on a finer k-mesh": 1.14}, "agreement": "The slab's 5 methods with dispersion agree on the sign, and span 0.34 eV, or 30% of r²SCAN+rVV10's value."}, {"quantity": "desorption energy of the by-product, which includes the surface's relaxation afterwards, with no barrier searched for", "eV": {"r²SCAN+rVV10": 0.17, "HSE06-D3(BJ)": 0.19, "optB88-vdW": 0.23, "rev-vdW-DF2": 0.16, "ωB97M-V": 0.15, "r²SCAN+rVV10 on a finer k-mesh": 0.17}, "agreement": "The slab's 5 methods with dispersion agree on the sign, and span 0.08 eV, or 47% of r²SCAN+rVV10's value."}], "notes": ["Where two minima follow each other on the path, the saddle between them wasn't located. They can differ in conformation or in bonding.", "HSE06-D3(BJ)'s values are less sure, since the program warned of the path's end and the surface after the step (dispersion reference change)."], "states": [{"state": "the saddle", "is": "a saddle", "energy_eV": 1.38, "lengths_Å": {"Mo145–H157": 3.05, "Mo145–C146": 4.31, "Mo145–H156": 3.37, "H156–H157": 0.75}, "angles_deg": {"C146–Mo145–H157": 57, "H156–H157–Mo145": 108}, "imaginary_wavenumber_per_cm": 56, "bonded_neighbours_Å": {"Mo145": "C154 1.91, C152 1.95, C150 2.01, C148 2.05, N113 2.39", "C146": "O147 1.12", "H156": "H157 0.75", "H157": "H156 0.75"}, "bader_charges_e": {"Mo145": 1.35, "C146": 1.19, "H156": 0.0, "H157": 0.0}, "gap_eV": {"r²SCAN+rVV10": 2.13, "HSE06-D3(BJ)": 2.46}, "dipole_e_Å": -1.77}, {"state": "the path's end", "is": "a minimum", "energy_eV": 0.97, "lengths_Å": {"Mo145–H157": 1.96, "Mo145–C146": 4.62, "Mo145–H156": 2.02, "H156–H157": 0.79}, "bonded_neighbours_Å": {"Mo145": "C152 1.95, C154 1.96, C150 2.02, C148 2.05, H157 1.96, H156 2.02, N113 2.51", "C146": "O147 1.12", "H156": "H157 0.79, Mo145 2.02", "H157": "H156 0.79, Mo145 1.96"}, "bader_charges_e": {"Mo145": 1.34, "C146": 1.19, "H156": -0.04, "H157": 0.0}, "gap_eV": {"r²SCAN+rVV10": 2.36, "HSE06-D3(BJ)": 2.66}, "dipole_e_Å": -1.69}, {"state": "the surface after the step", "is": "a minimum", "lengths_Å": {"Mo145–H157": 1.99, "Mo145–H156": 2.0, "H156–H157": 0.79}, "bonded_neighbours_Å": {"Mo145": "C152 1.95, C154 1.95, C150 2.02, C148 2.05, H157 1.99, H156 2.00, N113 2.50", "H156": "H157 0.79, Mo145 2.00", "H157": "H156 0.79, Mo145 1.99"}, "bader_charges_e": {"Mo145": 1.34, "H156": -0.02, "H157": -0.02}, "gap_eV": {"r²SCAN+rVV10": 2.22, "HSE06-D3(BJ)": 2.57}, "band_edges_from_the_vacuum_eV": {"r²SCAN+rVV10": {"highest_filled": -6.11, "lowest_empty": -3.89}, "HSE06-D3(BJ)": {"highest_filled": -6.53, "lowest_empty": -3.96}}, "dipole_e_Å": -1.71}], "notes_on_the_results": {"doubts": ["Another proposed path, which might be lower, came to nothing in DFT. The path has a hump, at which no saddle was found.", "At the saddle none of the step's own bonds is clearly forming or breaking: each is either well beyond a bond's length or little changed by the unstable mode, in which H156 moves most. So it's either a very loose saddle or that of another motion on the way, such as a group's turning. Values that rest on it are this path's, and a better path may lie lower."]}}], "rates": {"about": "Rates are by transition-state theory, from each named method's energies on r²SCAN+rVV10's structures, with a value for each temperature. The spread is the range of the methods' logarithms. rev-vdW-DF2 and optB88-vdW are close kin, so their agreement shows little. Gases are ideal, with their translation, rigid rotation, symmetry number and spin. Calculated vibrations are r²SCAN+rVV10's harmonic ones, of the whole molecule and of the surface's light atoms that it engages. A small imaginary one counts as real, and any under 50 cm⁻¹ is raised to that. Every site is taken to cover 0.2 nm², to match the calculated one, to ignore its neighbours and to trap each molecule that strikes it while it's empty. Desorption follows from that by detailed balance. “At once” marks a constant over kT/h, about 10¹³ s⁻¹, where this theory fails and no spread is given. A reaction's rate is how fast an unreacted site is converted for good, if that were its only reaction. A product can fall back until its by-product leaves, or until a further step uses it up, which is assumed to take a second. Only the time that a site spends unreacted is counted, so a rate can exceed that step's. The rate includes the wait for a molecule, so it can't exceed the collisions, and methods that all reach that limit may still differ on the barrier. Tunnelling, other conformers and a weakly bound molecule's free gliding are left out, so the spread isn't the whole error. These are single steps on an ideal face, and not rates of growth.", "celsius": [150, 250, 350, 450], "gas_pressure_Pa": 10, "log10_collisions_with_a_site_per_second": [5.3, 5.2, 5.2, 5.1], "the_whole_molecule": {"vibrations": "calculated", "entropy_of_adsorption_J_per_mol_K_at_250_C_and_1_bar": -55, "desorption": {"log10_prefactor_per_second_at_250_C": 11.9, "arrhenius_activation_energy_eV_at_250_C": {"optB88-vdW": 0.02, "ωB97M-V": 0.0}, "log10_rate_constant_per_second": {"r²SCAN+rVV10": [12.0, 12.0, 12.0, 11.9], "rev-vdW-DF2": [11.9, 11.9, 11.9, 11.9], "optB88-vdW": [11.5, 11.6, 11.6, 11.6], "HSE06-D3(BJ)": [11.9, 11.9, 11.9, 11.8], "ωB97M-V": [11.8, 11.8, 11.8, 11.8], "spread": [0.5, 0.4, 0.4, 0.3]}}, "log10_share_of_sites_taken_if_it_did_not_react": {"r²SCAN+rVV10": [-6.8, -6.8, -6.8, -6.8], "rev-vdW-DF2": [-6.7, -6.7, -6.7, -6.7], "optB88-vdW": [-6.3, -6.4, -6.5, -6.5], "HSE06-D3(BJ)": [-6.6, -6.7, -6.7, -6.7], "ωB97M-V": [-6.6, -6.6, -6.7, -6.7], "spread": [0.5, 0.4, 0.3, 0.3]}}, "reactions": [{"equation": "Mo(CO)₅* + H₂ → Mo(CO)₅(H₂), which leaves the face", "vibrations": "calculated", "over_its_transition_state_from_the_bound_molecule": {"log10_prefactor_per_second_at_250_C": 11.4, "arrhenius_activation_energy_eV_at_250_C": {"r²SCAN+rVV10": 0.94, "rev-vdW-DF2": 0.9, "optB88-vdW": 0.93, "HSE06-D3(BJ)": 0.96, "ωB97M-V": 0.92}, "log10_rate_constant_per_second": {"r²SCAN+rVV10": [0.2, 2.3, 3.8, 4.8], "rev-vdW-DF2": [0.7, 2.7, 4.1, 5.1], "optB88-vdW": [0.3, 2.4, 3.8, 4.9], "HSE06-D3(BJ)": [-0.1, 2.1, 3.6, 4.7], "ωB97M-V": [0.4, 2.5, 3.9, 5.0], "spread": [0.8, 0.6, 0.5, 0.4]}}, "log10_reverse_rate_constant_per_second": {"r²SCAN+rVV10": [7.2, 8.4, 9.2, 9.8], "rev-vdW-DF2": [7.2, 8.3, 9.1, 9.7], "optB88-vdW": [7.8, 8.9, 9.6, 10.1], "HSE06-D3(BJ)": [7.2, 8.4, 9.2, 9.8], "ωB97M-V": [6.2, 7.6, 8.5, 9.2], "spread": [1.6, 1.3, 1.1, 0.9]}, "desorption_of_its_by_product": {"log10_rate_constant_per_second": {"r²SCAN+rVV10": ["at once", "at once", "at once", "at once"], "rev-vdW-DF2": ["at once", "at once", "at once", "at once"], "optB88-vdW": [12.3, "at once", "at once", "at once"], "HSE06-D3(BJ)": [12.8, "at once", "at once", "at once"], "ωB97M-V": [12.9, "at once", "at once", "at once"]}}, "log10_chance_that_a_colliding_molecule_reacts_before_it_leaves": {"r²SCAN+rVV10": [-11.8, -9.7, -8.2, -7.1], "rev-vdW-DF2": [-11.2, -9.2, -7.8, -6.7], "optB88-vdW": [-11.3, -9.2, -7.8, -6.8], "HSE06-D3(BJ)": [-12.0, -9.8, -8.3, -7.2], "ωB97M-V": [-11.4, -9.3, -7.9, -6.8], "spread": [0.8, 0.6, 0.5, 0.5]}, "log10_rate_per_site_per_second_if_it_were_the_only_reaction": {"r²SCAN+rVV10": [-6.6, -4.5, -3.0, -1.9], "rev-vdW-DF2": [-6.0, -4.0, -2.6, -1.6], "optB88-vdW": [-6.0, -4.0, -2.6, -1.6], "HSE06-D3(BJ)": [-6.7, -4.6, -3.1, -2.0], "ωB97M-V": [-6.1, -4.1, -2.7, -1.7], "spread": [0.7, 0.6, 0.5, 0.4]}}, {"equation": "Mo(CO)₅* + H₂ → Mo(CO)₄(H₂)* + CO", "vibrations": "calculated", "over_its_transition_state_from_the_bound_molecule": {"log10_prefactor_per_second_at_250_C": 14.3, "log10_rate_constant_per_second": {"r²SCAN+rVV10": [-3.0, 0.3, 2.6, 4.2], "rev-vdW-DF2": [-2.7, 0.5, 2.7, 4.3], "optB88-vdW": [-2.4, 0.8, 2.9, 4.5], "HSE06-D3(BJ)": [-1.5, 1.5, 3.6, 5.1], "ωB97M-V": [-0.5, 2.3, 4.3, 5.7], "spread": [2.5, 2.0, 1.7, 1.5]}}, "log10_rate_per_site_per_second_if_it_were_the_only_reaction": {"r²SCAN+rVV10": [-9.7, -6.5, -4.2, -2.6], "rev-vdW-DF2": [-9.4, -6.2, -4.0, -2.5], "optB88-vdW": [-8.8, -5.8, -3.7, -2.3], "HSE06-D3(BJ)": [-8.1, -5.1, -3.1, -1.7], "ωB97M-V": [-7.1, -4.3, -2.4, -1.0], "spread": [2.6, 2.2, 1.8, 1.6]}}]}, "notes_on_the_results": {"doubts": ["The slab is undoped, so the field of the crystal's spontaneous polarisation isn't screened by carriers. Its lowest empty level lies at its back, which narrows its gap and can take an adsorbate's electron.", "The fragment is taken as given. By r²SCAN+rVV10 at 250 °C and 10 Pa it forms at 10^-9.4 s⁻¹ for each site.", "D3's coefficients for Mo switch near these structures, by a step of about 0.10 eV for each such atom, so HSE06-D3(BJ)'s values are less sure."]}, "run_times": ["r²SCAN+rVV10 relaxation, with the learned potential PET-MAD choosing the steps, 10 runs (144 to 157 atoms): 65 to 229 s each on 16 vCPUs (AMD EPYC, Intel Xeon).", "r²SCAN+rVV10 single point, with a search for lower electronic states, 18 runs (144 to 157 atoms): 51 to 291 s each on 16 vCPUs (AMD EPYC, Intel Xeon).", "r²SCAN+rVV10 relaxation of a molecule in the DFT code, with the learned potential PET-MAD choosing the steps, 3 runs (2 to 13 atoms): 13 to 132 s each on 8 vCPUs (AMD EPYC, Intel Xeon).", "r²SCAN+rVV10 single point of a molecule in the DFT code, with a search for lower electronic states, 6 runs (2 to 13 atoms): 18 to 107 s each on 8 vCPUs (AMD EPYC, Intel Xeon).", "search for the step's paths with the learned potential PET-MAD and D3(BJ) (157 atoms): 4,734 s on 16 vCPUs (AMD EPYC).", "first guesses at the step's saddles with the learned potential PET-MAD and D3(BJ), 2 runs (157 atoms): 464 to 509 s each on 16 vCPUs (AMD EPYC, Intel Xeon).", "searches for saddles and their ends with a learned potential, and not DFT, 6 runs (157 atoms): 27 to 362 s each on one shared H100.", "turning groups about their bonds, with no energies, 2 runs: 3 to 5 s each on 4 vCPUs (AMD EPYC).", "checks of the proposed structures with the learned potential PET-MAD and D3(BJ), 2 runs (157 atoms): 263 to 340 s each on 8 vCPUs (AMD EPYC, Intel Xeon).", "search for the step's paths with the learned potential PET-MAD and D3(BJ) (157 atoms): 3,982 s on 32 vCPUs (AMD EPYC).", "r²SCAN+rVV10 search for saddles and their ends in the DFT code, with the learned potential PET-MAD choosing the steps, 2 runs (157 atoms): 1,371 to 12,483 s each on 32 vCPUs (Intel Xeon).", "anneals by molecular dynamics, and relaxations with a learned potential, and not DFT, 2 runs (144 to 155 atoms): 45 to 52 s each on one shared H100.", "rev-vdW-DF2 single point of a molecule in the DFT code, with a search for lower electronic states, 3 runs (2 to 13 atoms): 10 to 58 s each on 8 vCPUs (AMD EPYC, Intel Xeon).", "optB88-vdW single point of a molecule in the DFT code, with a search for lower electronic states, 3 runs (2 to 13 atoms): 10 to 41 s each on 8 vCPUs (AMD EPYC, Intel Xeon).", "HSE06-D3(BJ) single point of a molecule in the DFT code, with a search for lower electronic states, 2 runs (2 atoms): 9 to 59 s each on 8 vCPUs (AMD EPYC, Intel Xeon).", "ωB97M-V single point of a molecule in the DFT code, with a search for lower electronic states, 2 runs (2 atoms): 25 to 96 s each on 8 vCPUs (AMD EPYC, Intel Xeon).", "rev-vdW-DF2 single point, with a search for lower electronic states (155 atoms): 48 s on 16 vCPUs (AMD EPYC).", "optB88-vdW single point, with a search for lower electronic states (155 atoms): 65 s on 16 vCPUs (AMD EPYC).", "HSE06-D3(BJ) single point, with a search for lower electronic states (155 atoms): 155 s on 16 vCPUs (AMD EPYC).", "ωB97M-V single point, with a search for lower electronic states (155 atoms): 1,198 s on 16 vCPUs (Intel Xeon).", "rev-vdW-DF2 single points on 4 structures in the DFT code, with a search for lower electronic states, 2 runs (157 atoms): 189 to 611 s each on 16 vCPUs (AMD EPYC, Intel Xeon).", "optB88-vdW single points on 4 structures in the DFT code, with a search for lower electronic states, 2 runs (157 atoms): 247 to 370 s each on 16 vCPUs (AMD EPYC, Intel Xeon).", "HSE06-D3(BJ) single points on 4 structures in the DFT code, with a search for lower electronic states, 2 runs (157 atoms): 656 to 1,565 s each on 16 vCPUs (AMD EPYC, Intel Xeon).", "ωB97M-V single points on 4 structures in the DFT code, with a search for lower electronic states, 2 runs (157 atoms): 2,642 to 4,825 s each on 16 vCPUs (AMD EPYC, Intel Xeon).", "r²SCAN+rVV10 single points on 4 structures in the DFT code, with a search for lower electronic states, 2 runs (157 atoms): 661 to 1,052 s each on 16 vCPUs (AMD EPYC, Intel Xeon).", "HSE06-D3(BJ) single point of a molecule in the DFT code, with a search for lower electronic states (13 atoms): 54 s on 16 vCPUs (Intel Xeon).", "ωB97M-V single point of a molecule in the DFT code, with a search for lower electronic states (13 atoms): 251 s on 16 vCPUs (Intel Xeon).", "r²SCAN+rVV10 force constants by finite differences in the DFT code, 13 runs (144 to 157 atoms): 111 to 1,317 s each on 16 vCPUs (AMD EPYC, Intel Xeon).", "r²SCAN+rVV10 force constants by finite differences in the DFT code, 3 runs (2 to 13 atoms): 25 to 452 s each on 8 vCPUs (AMD EPYC, Intel Xeon)."]}